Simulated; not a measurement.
{"formula": "Cs2RuCl6", "space_group": "Fm-3m", "property": "band gap and magnetic moments under pressure", "method": {"name": "r²SCAN+rVV10, from cells of slightly less and more volume with the shape and atoms relaxed, at 0 K", "program": "dft", "known_error": "In our tests of r²SCAN on nine mostly stiff crystals without moments, the gap's dE/d ln V was on average 1.0 eV from the measured one and its dE/dP 7 meV per GPa, though a soft crystal's error per GPa can be many times that, and those tests say nothing of a magnet's slopes."}, "notes": ["The remaining notes are on the crystal's structure and ground state.", "Without a U, the gap in r²SCAN+rVV10 of a compound with moments on an open d shell can be several times too narrow.", "r²SCAN+rVV10 can choose the wrong magnetic order, or give one to a crystal that really has none."], "caution": "Some of these results are doubtful; see the notes after them.", "values": {"gap_slope_with_pressure_meV_per_GPa": -47.7, "gap_slope_with_log_volume_eV": 0.77, "least_direct_gap_slope_with_log_volume_eV": 0.76, "log_moment_slope_with_log_volume": 0.07, "hydrostatic_bulk_modulus_GPa": 16.1}, "structure": {"cell": {"a": 10.119}, "sites": [["Cs", "8c", 0.25, 0.25, 0.25], ["Ru", "4a", 0, 0, 0], ["Cl", "24e", 0.2316, 0, 0]], "relaxed_in": "r²SCAN+rVV10", "starting_structure": "a calculated one from the Materials Cloud three-dimensional crystals database, as copied in the data set Massive Atomic Diversity"}, "ground_state": {"method": "r²SCAN+rVV10", "program": "dft", "energy_above_hull_meV_per_atom": 0, "band_gap_eV": 0.36, "magnetic_order": "antiferromagnetic"}, "notes_on_the_results": {"notes": ["With 1% less and more volume (steps of 0.01 in ln V), and the shape and atoms relaxed, in the same magnetic order, the pressure changes by +0.16 and −0.16 GPa, which is a bulk modulus of 16.1 GPa.", "The r²SCAN+rVV10 gap changes by −8 meV when squeezed and by +8 meV when stretched, so dE/d ln V is 0.77 eV and dE/dP is −47.7 meV per GPa.", "The gap stays direct, so the least direct gap has nearly the same slope.", "The integral of the spin density's size, which is 0.24 μB per atom, changes by −0.07% when squeezed and by +0.07% when stretched, so d ln m/d ln V is 0.07.", "Its elastic constants didn't settle whether the structure is mechanically stable, and these results are for it with its symmetry kept.", "A slope of under 1 eV in the volume is within the method's error, so even its sign is unsure.", "The remaining notes are on the crystal's structure and ground state.", "A distortion to a lower symmetry strains the crystal by up to 1.3% and shifts atoms by up to 0.02 Å, which is averaged out in the structure that is given.", "The ground state leaves out spin–orbit coupling, which is strong on Ru, and can change or remove the moments, and with them the order and any gap."]}, "run_times": {"this_property": ["r²SCAN+rVV10 relaxation in a fixed cell, 9 runs (18 atoms, 81 k-points, spin-polarised): from 23 s (3 steps) to 51 s (4 steps) on 16 vCPUs (AMD EPYC), summing to 5.2 min.", "r²SCAN+rVV10 single point with band energies, 3 runs (18 atoms, 81 k-points, bands at 16 k-points, spin-polarised): 20 to 30 s each on 16 vCPUs (AMD EPYC), summing to 72 s.", "Together these used 1.7 vCPU-hours."]}}